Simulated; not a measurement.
{"material": "amorphous Ba₀.₈Nb₀.₂O₁.₃ on Si", "family": "amorphous insulators on silicon, germanium and other cubic channels", "design": {"channel": "Si", "host": "Ba", "guest": "Nb", "share": 0.2, "nitrogen": 0}, "what": "one cell of amorphous Ba₀.₈Nb₀.₂O₁.₃", "formula": "Ba32Nb8O52", "method": "Quenched from the melt with the learned potential PET-MAD, which also gave the vibrations, and relaxed with its cell in r²SCAN (our DFT code). The gap with vibrations is from one snapshot, so its difference from the gap at rest is noisy. A gap is at Γ. It passes over one filled level for every 20 anions, and up to as many empty ones that are spread over fewer than ten atoms. Our DFT code is version 0.2.0, and VASP is version 6.6.1, in our patched build r10. PET-MAD gives forces in two ways, as the gradient of its energy and by a quicker direct prediction, which needn't agree with it. This cell was quenched with the gradient, and the glasses in the method's own check against measurements with the direct forces. The optical permittivity is from r²SCAN in VASP.", "check_against_measurements": {"summary": "This method failed its check, against internal photoemission from one group on 12 channels and photoemission from seven groups on silicon. Between channels, a change in the insulator's conduction edge over the channel's valence edge was 0.68 eV off (root mean square), where 0.5 was allowed and predicting no change gives 0.70. A change of insulator was 0.69 eV off for electrons, against 0.64, and 0.87 for holes, against 0.92. Without silica, both were about twice as far off as predicting no change. Against internal photoemission, the conduction edges of insulators other than silica lay 0.5 eV too low on silicon, on average, and 0.5 eV too high on germanium. Barriers for holes were 0.7 eV too high on average, and Al₂O₃'s and HfO₂'s on silicon 0.9 to 2.3 eV too high. Nine of the alloy channels weren't compared, SiGe among them. The channel's gap, which the barrier for electrons subtracts, is unchecked, as are the density, the permittivity and the bonds.", "properties": {}}, "caveats": ["By our own rule, a cell is partly crystallised if its cations' strongest Bragg peak is over half a perfect crystal's. Glassy ones have 0.15 to 0.4 of it, and some lie between.", "The hybrid's gaps of these glasses can miss those of real films by about 2 eV either way. Silica's is 9.9 eV against a measured 8.9 (Afanas'ev and Stesmans, 2000)."], "quench_ps": 13.8, "partly_crystallised": false, "density_g_cm3": 4.613, "optical_permittivity_zz": 3.284, "gap_ev": {"r2scan": 2.746, "hse06": 3.615, "dielectric_dependent_pbe0": 4.773, "dielectric_dependent_pbe0_with_vibrations": 4.708}, "cations": {"Ba": {"anions_around": 5.344, "median_bond_angstrom": 2.69}, "Nb": {"anions_around": 4.25, "median_bond_angstrom": 1.863}}, "largest_force_left_ev_angstrom": 0.041, "structure_from_learned_potential": {"lattice_angstrom": [[12.918, 0.0, 0.0], [0.0, 12.918, 0.0], [0.0, 0.0, 12.918]], "sites_fractional": [["O", 0.3947, 0.8412, 0.6112], ["Nb", 0.5118, 0.6737, 0.3899], ["Nb", 0.7513, 0.8262, 0.8094], ["Ba", 0.8348, 0.2009, 0.2341], ["O", 0.3697, 0.6521, 0.3974], ["Ba", 0.9731, 0.6903, 0.0397], ["Ba", 0.252, 0.4981, 0.7881], ["Ba", 0.408, 0.4565, 0.0717], ["O", 0.8617, 0.7907, 0.9105], ["Nb", 0.2655, 0.7153, 0.9982], ["O", 0.1111, 0.6541, 0.4073], ["O", 0.6016, 0.4538, 0.0106], ["O", 0.6643, 0.8861, 0.695], ["Ba", 0.7352, 0.3371, 0.6614], ["Ba", 0.5713, 0.1298, 0.2377], ["O", 0.3705, 0.7241, 0.8995], ["O", 0.8977, 0.8106, 0.1754], ["O", 0.8714, 0.4344, 0.7896], ["O", 0.4324, 0.9963, 0.8862], ["Ba", 0.8598, 0.2394, 0.8741], ["Ba", 0.4949, 0.8744, 0.0056], ["O", 0.5674, 0.5702, 0.3065], ["O", 0.0009, 0.332, 0.1657], ["Nb", 0.0929, 0.1213, 0.9302], ["O", 0.4783, 0.0939, 0.6506], ["O", 0.7476, 0.0312, 0.2134], ["O", 0.238, 0.0993, 0.5508], ["Ba", 0.0077, 0.8054, 0.3425], ["O", 0.6714, 0.3506, 0.8491], ["O", 0.8526, 0.5055, 0.0776], ["Ba", 0.422, 0.1917, 0.5067], ["O", 0.8629, 0.4579, 0.3022], ["O", 0.2995, 0.3418, 0.6581], ["O", 0.522, 0.2879, 0.1028], ["O", 0.4707, 0.0499, 0.3879], ["Ba", 0.6709, 0.4443, 0.4449], ["Ba", 0.3221, 0.9863, 0.7291], ["O", 0.6845, 0.9084, 0.9125], ["O", 0.0162, 0.074, 0.5013], ["O", 0.255, 0.4009, 0.1876], ["Ba", 0.1303, 0.2678, 0.617], ["Nb", 0.9409, 0.4627, 0.1839], ["O", 0.8385, 0.8363, 0.4472], ["O", 0.1762, 0.1684, 0.0376], ["Ba", 0.8347, 0.95, 0.0487], ["Ba", 0.8426, 0.006, 0.5897], ["Ba", 0.739, 0.536, 0.902], ["O", 0.7899, 0.1567, 0.7105], ["O", 0.9602, 0.0857, 0.975], ["Ba", 0.7941, 0.6936, 0.5842], ["Ba", 0.4853, 0.7067, 0.7129], ["Ba", 0.1511, 0.382, 0.0097], ["O", 0.8204, 0.4969, 0.5554], ["Ba", 0.381, 0.1423, 0.01], ["Ba", 0.2404, 0.7307, 0.5435], ["Ba", 0.0394, 0.8366, 0.7907], ["O", 0.1308, 0.9003, 0.6115], ["O", 0.6948, 0.6933, 0.7875], ["Ba", 0.3572, 0.4565, 0.518], ["O", 0.0759, 0.4597, 0.6633], ["Ba", 0.6736, 0.4431, 0.192], ["Ba", 0.2274, 0.5874, 0.2565], ["Nb", 0.6166, 0.3029, 0.9864], ["Ba", 0.4591, 0.3057, 0.7577], ["Ba", 0.5402, 0.9292, 0.5313], ["Ba", 0.0089, 0.4979, 0.4643], ["Ba", 0.1722, 0.2663, 0.2791], ["O", 0.1475, 0.0195, 0.8464], ["O", 0.5811, 0.6611, 0.5151], ["O", 0.959, 0.6529, 0.7062], ["Ba", 0.364, 0.9193, 0.283], ["O", 0.5442, 0.2007, 0.9134], ["O", 0.5412, 0.3632, 0.5704], ["Ba", 0.6093, 0.0594, 0.791], ["O", 0.2399, 0.5772, 0.025], ["O", 0.4452, 0.0085, 0.1374], ["O", 0.5358, 0.8055, 0.3392], ["O", 0.1727, 0.936, 0.3858], ["Ba", 0.7365, 0.853, 0.2888], ["O", 0.1406, 0.7742, 0.9576], ["O", 0.74, 0.2592, 0.0485], ["O", 0.0401, 0.5644, 0.1905], ["O", 0.0574, 0.5334, 0.8756], ["Nb", 0.1398, 0.0026, 0.5097], ["O", 0.0671, 0.2409, 0.8547], ["O", 0.3382, 0.3719, 0.9178], ["Nb", 0.9833, 0.5202, 0.7543], ["O", 0.6888, 0.2916, 0.31], ["O", 0.3152, 0.7661, 0.1234], ["O", 0.8636, 0.8686, 0.7204], ["O", 0.157, 0.3606, 0.4402], ["O", 0.3398, 0.5932, 0.6489]]}, "structure_after_r2scan": {"lattice_angstrom": [[12.877, -0.298, 0.278], [-0.298, 12.712, -0.49], [0.278, -0.49, 13.159]], "sites_fractional": [["O", 0.3957, 0.8414, 0.6108], ["Nb", 0.5098, 0.6641, 0.3902], ["Nb", 0.7474, 0.8188, 0.8032], ["Ba", 0.8508, 0.2131, 0.1752], ["O", 0.3668, 0.6419, 0.4036], ["Ba", 0.9682, 0.6798, 0.0311], ["Ba", 0.2449, 0.5001, 0.7908], ["Ba", 0.4108, 0.4733, 0.0732], ["O", 0.8348, 0.7511, 0.9026], ["Nb", 0.2582, 0.7203, 0.0046], ["O", 0.1063, 0.6304, 0.4081], ["O", 0.6026, 0.466, 0.0084], ["O", 0.6751, 0.8807, 0.6921], ["Ba", 0.7293, 0.3285, 0.6532], ["Ba", 0.5835, 0.1399, 0.2317], ["O", 0.3598, 0.72, 0.8996], ["O", 0.8827, 0.8055, 0.1706], ["O", 0.8696, 0.4512, 0.7875], ["O", 0.4308, 0.9892, 0.8893], ["Ba", 0.862, 0.2562, 0.8631], ["Ba", 0.4906, 0.8755, 0.0049], ["O", 0.5555, 0.5539, 0.3035], ["O", 0.0028, 0.373, 0.2528], ["Nb", 0.0805, 0.1242, 0.9384], ["O", 0.4862, 0.0943, 0.6596], ["O", 0.7526, 0.0383, 0.1927], ["O", 0.2519, 0.0802, 0.5577], ["Ba", 0.9968, 0.7746, 0.3373], ["O", 0.6622, 0.3519, 0.8415], ["O", 0.8788, 0.4766, 0.0963], ["Ba", 0.4319, 0.1818, 0.5132], ["O", 0.8523, 0.5478, 0.317], ["O", 0.3006, 0.338, 0.6632], ["O", 0.519, 0.3002, 0.1008], ["O", 0.5022, 0.0446, 0.3875], ["Ba", 0.6732, 0.4376, 0.4346], ["Ba", 0.3216, 0.9868, 0.7343], ["O", 0.6807, 0.9027, 0.909], ["O", 0.0327, 0.06, 0.5169], ["O", 0.2541, 0.4077, 0.1825], ["Ba", 0.1346, 0.2532, 0.6151], ["Nb", 0.9459, 0.4986, 0.2182], ["O", 0.836, 0.836, 0.4493], ["O", 0.1614, 0.1743, 0.0475], ["Ba", 0.8346, 0.9344, 0.0409], ["Ba", 0.8545, 0.992, 0.6027], ["Ba", 0.7284, 0.5537, 0.8867], ["O", 0.7937, 0.1565, 0.7104], ["O", 0.943, 0.1044, 0.9874], ["Ba", 0.7906, 0.681, 0.5665], ["Ba", 0.4798, 0.7111, 0.7087], ["Ba", 0.1567, 0.3838, 0.0157], ["O", 0.8219, 0.4741, 0.5509], ["Ba", 0.3737, 0.1407, 0.0204], ["Ba", 0.2327, 0.7178, 0.5462], ["Ba", 0.0437, 0.8155, 0.7949], ["O", 0.1337, 0.8904, 0.6246], ["O", 0.6836, 0.6842, 0.7618], ["Ba", 0.3554, 0.4464, 0.519], ["O", 0.0735, 0.448, 0.6614], ["Ba", 0.6839, 0.4573, 0.1808], ["Ba", 0.2294, 0.5979, 0.2572], ["Nb", 0.6083, 0.3105, 0.978], ["Ba", 0.455, 0.3071, 0.7601], ["Ba", 0.5501, 0.9274, 0.5345], ["Ba", 0.0122, 0.4707, 0.4681], ["Ba", 0.174, 0.2698, 0.2762], ["O", 0.132, 0.0119, 0.8593], ["O", 0.5778, 0.6538, 0.5102], ["O", 0.9639, 0.6508, 0.6622], ["Ba", 0.3778, 0.9152, 0.289], ["O", 0.5229, 0.2082, 0.9088], ["O", 0.5473, 0.3522, 0.5625], ["Ba", 0.6116, 0.0593, 0.7981], ["O", 0.2221, 0.5814, 0.0248], ["O", 0.4413, 0.0165, 0.1418], ["O", 0.5402, 0.795, 0.34], ["O", 0.1798, 0.9017, 0.3985], ["Ba", 0.7393, 0.8721, 0.2944], ["O", 0.1381, 0.7867, 0.9785], ["O", 0.73, 0.259, 0.0237], ["O", 0.0424, 0.6059, 0.1913], ["O", 0.0551, 0.591, 0.8426], ["Nb", 0.1483, 0.9813, 0.5199], ["O", 0.0724, 0.2407, 0.8629], ["O", 0.333, 0.3826, 0.9221], ["Nb", 0.9805, 0.5337, 0.734], ["O", 0.7151, 0.3061, 0.28], ["O", 0.3221, 0.7687, 0.1251], ["O", 0.8735, 0.8742, 0.7444], ["O", 0.1823, 0.3428, 0.4496], ["O", 0.3291, 0.5924, 0.6517]]}, "run_times": ["r²SCAN and HSE06 on the channel's crystal in our DFT code (8 atoms): 26 s on 16 vCPUs (Intel Xeon).", "melt and quench of the insulator on the channel with PET-MAD, 10 runs (196 atoms): 357 to 986 s each on 16 vCPUs (AMD EPYC, Intel Xeon).", "r²SCAN relaxation of the stack in our DFT code, 10 runs (196 atoms): 131 to 305 s each on 16 vCPUs (Intel Xeon).", "melt, quench and vibrations of the glass with PET-MAD, on its energy's gradient, 6 runs (92 atoms): 3,452 to 3,531 s each on 4 vCPUs (AMD EPYC).", "r²SCAN relaxation of the glass in our DFT code, 6 runs (92 atoms): 336 to 816 s each on 16 vCPUs (AMD EPYC).", "levels of the glass in our DFT code, once with HSE06 and twice with dielectric-dependent PBE0, 6 runs (92 atoms): 296 to 708 s each on 16 vCPUs (AMD EPYC, Intel Xeon)."]}